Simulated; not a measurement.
{"formula": "AgIn2AsSe2", "space_group": "I-4m2", "property": "band gap", "method": {"name": "HSE06, without phonons or spin–orbit coupling, but for the values that name the coupling", "program": "dft", "known_error": "In our tests on 80 compounds of Cu or Ag, HSE06 missed the measured gap by 0.35 eV on average, and was usually too narrow."}, "notes": ["The change that spin–orbit coupling makes to the gap is from HSE06 made self-consistent with it."], "structure": {"cell": {"a": 4.247, "c": 18.492}, "sites": [["Ag", "2a", 0, 0, 0], ["In", "4e", 0, 0, 0.3327], ["As", "2c", 0, 0.5, 0.25], ["Se", "4f", 0, 0.5, 0.5841]], "relaxed_in": "r²SCAN+rVV10", "starting_structure": "a calculated one, made by putting other elements into a structure from the Materials Project or the Crystallography Open Database and relaxing it with the learned potential PET-OMat"}, "values": {"band_gap_eV": 0.54, "gap_type": "direct", "valence_top_at": "Γ", "conduction_bottom_at": "Γ", "least_direct_gap_eV": 0.54, "band_gap_with_spin_orbit_eV": 0.45, "least_direct_gap_with_spin_orbit_eV": 0.45}, "ground_state": {"method": "r²SCAN+rVV10", "program": "dft", "energy_above_hull_meV_per_atom": 15, "band_gap_eV": 0.05, "magnetic_order": "none"}, "run_times": {"this_property": ["HSE06 single point (6 atoms, 147 k-points): 28 s on 16 vCPUs (Intel Xeon).", "HSE06 single point (6 atoms, 147 k-points): 39 s on 16 vCPUs (AMD EPYC).", "HSE06 single point with band energies (6 atoms, 147 k-points, bands at 3 k-points): 44 s on 16 vCPUs (AMD EPYC).", "r²SCAN+SOC single point with band energies (6 atoms, 243 k-points, with a search for the band edges over many further k-points): 15 s on 16 vCPUs (AMD EPYC).", "HSE06+SOC single point (6 atoms, 147 k-points): 3.8 min on 16 vCPUs (Intel Xeon).", "HSE06+SOC single point with band energies (6 atoms, 147 k-points, bands at 3 k-points): 3.7 min on 32 vCPUs (AMD EPYC).", "r²SCAN single point, 2 runs (6 atoms): 6 s (64 k-points) and 21 s (512 k-points) on 4 vCPUs (Intel Xeon).", "r²SCAN single point with band energies, 3 runs (6 atoms, 243 k-points): from 11 s (bands at 3 k-points) to 24 s (bands at 157 k-points) on 4 vCPUs (Intel Xeon), summing to 49 s.", "Together these used 3.6 vCPU-hours."]}}